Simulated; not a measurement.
{"formula": "AuCl", "space_group": "I4_1/amd", "property": "point defect", "of": {"defect": "Au vacancy"}, "method": {"name": "HSE06 supercell at one k-point, with the atoms held where r²SCAN+rVV10 left them after a search in PBEsol, and corrected for its size", "program": "VASP 6.6.1, with our DFT code for the band gap and the permittivities, and pydefect 0.10.1 for the correction", "known_error": "This sort of defect wasn't checked systematically, but donors' levels deeper than 0.1 eV were 0.3 eV from measured ones on average, and anion vacancies' 0.5 eV; it binds localised holes less deeply than our study in r²SCAN, by up to 2 eV in the widest gaps."}, "notes": ["Charges from +1 to −1 were calculated, in a supercell of 48 atoms whose images lie 10.9 Å apart. There, at one mean-value k-point, away from Γ, VASP relaxed eight defect structures with PBEsol, and then, with r²SCAN+rVV10, the best at each charge that the defect held. A relaxation stops, often at its first step in the second functional, once it is predicted to gain under 4 meV more in the first or 8 meV in the second, and that gain is counted. One that runs out of steps may have up to 50 meV left. The size correction (after Kumagai and Oba) uses a static permittivity of 5.6 to 5.7 by axis.", "A shallow level's depth isn't the hybrid's own, since the model takes its mass and permittivity from the study in r²SCAN.", "The remaining notes are on the crystal's structure and ground state.", "In our tests on compounds of Rh, Ir, Pd, Pt or Au with oxygen or a halogen, the gap in r²SCAN+rVV10 was typically 30 to 50% narrower than HSE06's, which may itself be too wide.", "With spin–orbit coupling a gap in r²SCAN+rVV10 is usually too narrow, so it needn't be nearer the real one than the gap without."], "caution": "Some of these results are doubtful; see the notes after them.", "values": {"host_band_gap_eV": 2.15, "stable_charges": [0, -1], "further_charges_may_be_stable": true, "transition_levels": [{"charges": "0/-1", "above_valence_band_eV": 0.19, "below_conduction_band_eV": 1.96, "kind": "shallow acceptor"}]}, "structure": {"origin_choice": 2, "cell": {"a": 6.723, "c": 8.588}, "sites": [["Au", "8c", 0, 0, 0], ["Cl", "8e", 0, 0.25, 0.1844]], "relaxed_in": "r²SCAN+rVV10", "starting_structure": "a calculated one from the Materials Project"}, "ground_state": {"method": "r²SCAN+rVV10", "program": "our DFT code", "energy_above_hull_meV_per_atom": 9, "magnetic_order": "none"}, "notes_on_the_results": {"notes": ["VASP then ran HSE06 on two of the defect's structures and on the perfect cell, with the atoms held. Those are the states that were stable in r²SCAN or might become so, and the hybrid hasn't tested any other charge. The valence-band top is the perfect cell's highest level, moved by r²SCAN's step from its k-point to the true top, and the gap of 2.1 eV is HSE06's by our DFT code. These values leave out spin–orbit coupling, which narrows the ground state's gap by 0.36 eV.", "As the Fermi level rises through the gap, the defect's charge goes from 0 to −1. (0/−1) is shallow: no deeper state of its hole was found, and a hydrogen-like model with a calculated band mass of 0.44 free-electron masses binds it by roughly 0.19 eV. No positive state was found to be stable in the gap (but no starting structure put a second hole into the first one's distortion).", "Counting from the valence-band top, the study from r²SCAN+rVV10's energies, in the same gap, has (0/−1) at 0.27 eV. That study's energy at a charge of 0 isn't plain r²SCAN's, whose self-interaction tends to spread a carrier. The trapped hole's energy is taken from its orbital, as calculated in the same structure without that carrier.", "At a charge of −1, its 2 nearest Cl (at first 2.31 Å away) move about 0.45 Å inwards.", "At a charge of 0, HSE06 leaves a force of 0.7 eV/Å, net of any in the perfect cell, on an atom of a localised state that misses being stable by 0.39 eV, so that state might gain up to some tenths of an eV by relaxing."]}, "run_times": {"this_property": ["Our DFT code, r²SCAN single point, 2 runs (8 atoms): 6 s (75 k-points) and 8 s (192 k-points) on 4 vCPUs (AMD EPYC).", "Our DFT code, r²SCAN single point with band energies, 2 runs (8 atoms, 75 k-points): 6 s (bands at 3 k-points) and 9 s (bands at 59 k-points) on 4 vCPUs (AMD EPYC).", "Our DFT code, HSE06 single point with band energies (8 atoms, 75 k-points, bands at 1 k-point): 33 s on 16 vCPUs (AMD EPYC).", "Our DFT code, r²SCAN single point with band energies (8 atoms, 5×5×5 k-mesh, bands at 4 k-points): 6 s on 4 vCPUs (AMD EPYC).", "Our DFT code, r²SCAN DFPT Γ-point phonons, permittivity and Born charges with their ground state (8 atoms, 72 k-points, 6×6×6 k-mesh for the density and further k-points of its own for the field's response): 42 s on 16 vCPUs (AMD EPYC).", "pydefect, finite-size charge corrections, 11 runs: 2 to 3 s each on 4 vCPUs (AMD EPYC), summing to 27 s.", "Its runs, timed or not, include those on the perfect crystal, and the semilocal search for the defect's structures."]}}